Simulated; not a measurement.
{"formula": "Mg5ZnN4", "space_group": "Pmmn", "property": "band gap", "method": {"name": "HSE06, without phonons or spin–orbit coupling, but for the values that name the coupling", "program": "dft", "known_error": "In our tests on 150 semiconductors to which it gave 1 to 4 eV, HSE06 missed the measured gap by 0.3 eV on average, and was up to about 1 eV too narrow in ionic ones."}, "notes": ["Coordinates of k are in the reciprocal axes of the conventional cell."], "structure": {"origin_choice": 2, "cell": {"a": 6.704, "b": 7.053, "c": 5.134}, "sites": [["Mg", "2a", 0.25, 0.25, 0.2218], ["Mg", "8g", 0.0025, 0.0497, 0.7488], ["Zn", "2b", 0.25, 0.75, 0.7751], ["N", "4e", 0.25, 0.0013, 0.0022], ["N", "4f", 0.0007, 0.25, 0.4514]], "relaxed_in": "r²SCAN", "starting_structure": "a calculated one from the Alexandria database"}, "values": {"band_gap_eV": 2.05, "gap_type": "indirect", "valence_top_at": "zone-boundary point k = (0, 0, 0.5)", "conduction_bottom_at": "Γ", "least_direct_gap_eV": 2.13, "least_direct_gap_at": "Γ", "band_gap_with_spin_orbit_eV": 2.05}, "ground_state": {"method": "r²SCAN", "program": "dft", "energy_above_hull_meV_per_atom": 98, "band_gap_eV": 1.42, "magnetic_order": "none"}, "notes_on_the_results": {"notes": ["Spin–orbit coupling doesn't change the gap in r²SCAN on this structure, and so is taken not to change HSE06's."]}, "run_times": {"this_property": ["HSE06 single point (20 atoms, 64 k-points): 27 s on 16 vCPUs (AMD EPYC).", "r²SCAN+SOC single point with band energies (20 atoms, 48 k-points, with a search for the band edges over many further k-points): 10 s on 16 vCPUs (AMD EPYC).", "Together these used 9.9 vCPU-minutes.", "Of these, the runs added for a study of the band edges with spin–orbit coupling (methods run: r²SCAN+SOC) used 2.7 vCPU-minutes.", "A calculation may also rest on runs that weren't added for it."]}}